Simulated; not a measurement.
{"formula": "K2CoI3Br", "space_group": "P2_1/m", "property": "relaxed structure and formation energy", "method": {"name": "r²SCAN+U+rVV10 (U = 2.3 eV on Co)", "program": "our DFT code", "known_error": "On oxides and halides with a U in our tests, it missed measured formation enthalpies by 0.03 eV per atom and volumes by 2% on average. Its competing phases and elements may have used any of our builds. Put on one zero, their energies agreed within 0.13 meV per atom in nine of ten, but about one magnetic run in fifty ended in another state."}, "notes": ["A learned potential took the relaxation's first steps, and DFT finished it. No distortion of lower symmetry was looked for, except any that an order of spins or orbitals brings, so the crystal may be unstable against one.", "The values with spin–orbit coupling rest on a further run, with no atom moved and the spins started along c. All the others leave it out. In our tests on six compounds, our DFT code and VASP differed by 0.01 eV per atom on average in the coupling's effect on the formation energy.", "The hull is built from a list of measured and predicted phases of these elements, in the same method. Most of those were relaxed by a learned potential and then loosely by DFT, which in a few left the potential's cell as it was.", "The energies of the metals with a U, and of O₂, F₂ and Cl₂, each have a shift that is fitted to measured formation enthalpies.", "A label such as K1 counts that element's sites, in the structure's order.", "The formation energy is relative to bcc K, Co's fitted energy, solid I₂ and solid Br₂.", "Our list of phases has no other structure of this formula, so none was compared.", "Its gap is called direct or indirect in the zone of the magnetic cell, which is twice as large as the crystal's primitive cell and folds its bands.", "In our tests on five chlorides and bromides, the gap in r²SCAN with a U was up to 1.5 eV too narrow.", "With spin–orbit coupling a gap in r²SCAN+U+rVV10 is usually too narrow, so it needn't be nearer the real one than the gap without.", "r²SCAN+U+rVV10 can choose the wrong magnetic order, or give one to a crystal that really has none."], "caution": "Some of these results are doubtful; see the notes after them.", "values": {"formation_energy_eV_per_atom": -1.168, "energy_above_hull_meV_per_atom": 16, "band_gap_eV": 2.64, "gap_is_direct": false, "least_direct_gap_eV": 2.66, "density_g_per_cm3": 3.71, "volume_Å3_per_atom": 38.19, "magnetic_order": "antiferromagnetic", "kind_of_order_is_decided_in_this_method": true, "net_moment_μB_per_formula_unit": 0.0, "formation_energy_with_spin_orbit_eV_per_atom": -1.156, "band_gap_with_spin_orbit_eV": 2.5, "dimensions_of_bonding": 3, "is_polar": false, "nearest_neighbours_Å": {"Co–Br": 2.4, "Co–I": 2.6, "K–Br": 3.28}, "neighbours": {"K1": "1 Br at 3.28 Å, 8 I (5 at 3.52 to 3.61 and 3 at 4.09 to 4.22 Å) and 2 Co at 3.91 and 4.03 Å", "K2": "1 Br at 3.28 Å and 5 I (1 at 3.49, 2 at 3.58 and 2 at 3.62 Å) [distorted KBrI₅ trigonal prism]", "Co": "1 Br at 2.40 Å and 3 I (2 at 2.60 and 1 at 2.62 Å) [CoBrI₃ tetrahedron, angles 104 to 114°]", "I1": "1 Co at 2.62 Å and 5 K (2 at 3.49 to 3.52 and 3 at 4.09 to 4.22 Å)", "I2": "1 Co at 2.60 Å and 4 K (2 at 3.58, 1 at 3.61 and 1 at 3.62 Å)", "Br": "1 Co at 2.40 Å and 2 K at 3.28 Å"}, "lowest_mixture_of_other_formulas": [{"formula": "K2CoI4", "space_group": "P2_1/m", "share_of_atoms": 0.5, "formation_energy_eV_per_atom": -1.092, "structure_is_from": "the Materials Project"}, {"formula": "K2CoI2Br2", "space_group": "P2_1/m", "share_of_atoms": 0.5, "formation_energy_eV_per_atom": -1.277, "structure_is_from": "our own calculations"}], "energy_above_that_mixture_meV_per_atom": 16}, "structure": {"cell": {"a": 7.311, "b": 8.014, "c": 9.634, "beta": 108.68}, "sites": [["K", "2e", 0.2003, 0.25, 0.046], ["K", "2e", 0.2963, 0.25, 0.5721], ["Co", "2e", 0.7809, 0.25, 0.2151], ["I", "2e", 0.6113, 0.25, 0.9309], ["I", "4f", -0.0116, 0.4938, 0.7228], ["Br", "2e", 0.5607, 0.25, 0.3545]], "relaxed_in": "r²SCAN+U+rVV10 (U = 2.3 eV on Co)", "before_relaxation": {"source": "a calculated one, made by putting other elements into a structure from the Materials Project or the Crystallography Open Database and relaxing it with the learned potential PET-OMat", "space_group": "P2_1/m", "cell": {"a": 7.488, "b": 8.278, "c": 9.81, "beta": 107.71}, "sites": [["K", "2e", 0.2049, 0.25, 0.0454], ["K", "2e", 0.2866, 0.25, 0.5666], ["Co", "2e", 0.7756, 0.25, 0.2091], ["I", "2e", 0.6188, 0.25, 0.934], ["I", "4f", 0.0035, 0.5016, 0.7292], ["Br", "2e", 0.5605, 0.25, 0.3467]]}}, "notes_on_the_results": {"notes": ["Occupations of the d shells' natural orbitals, out of 1 for each spin, with U = 2.3 eV on Co: Co, majority 1.00 × 5 and minority 0.99 × 2, 0.15, 0.12 × 2.", "The electrons with a U may settle in several states, and this is the lowest that a search found in this cell.", "Its band edges weren't searched for again with spin–orbit coupling, so its gap with that may be too wide."]}, "run_times": {"relaxation_and_ground_state": ["The learned potential PET-OMat, first guess at the structure, which DFT may not use (14 atoms): 11 s on 4 vCPUs (Intel Xeon).", "Our DFT code, r²SCAN+U+rVV10 single point, 17 runs (spin-polarised): from 5 s (14 atoms, 24 k-points, light settings) to 29 s (28 atoms, 12 k-points, light settings) on 16 vCPUs, summing to 4.1 min.", "Our DFT code, r²SCAN+U+rVV10 single point (14 atoms, 24 k-points, light settings): 20 s on 4 vCPUs (Intel Xeon).", "Our DFT code, r²SCAN+U+rVV10 search for the lowest filling of the orbitals (14 atoms, 6 k-points, spin-polarised, light settings): 5.0 min on 4 vCPUs (Intel Xeon).", "Our DFT code, r²SCAN+U+rVV10 search for the lowest filling of the orbitals (28 atoms, 3 k-points, spin-polarised, light settings): 58 s on 16 vCPUs (Intel Xeon).", "Our DFT code, r²SCAN+U+rVV10 relaxation, 4 runs (spin-polarised): from 14 s (14 atoms, 80 k-points, 2 steps) to 67 s (28 atoms, 40 k-points, 2 steps) on 16 vCPUs, summing to 2.3 min.", "Our DFT code, r²SCAN+U+rVV10 single point with band energies, 5 runs (28 atoms, spin-polarised): from 46 s (40 k-points, bands at 17 k-points) to 5.1 min (40 k-points, bands at 78 k-points) on 16 vCPUs, summing to 15 min.", "Our DFT code, r²SCAN+U+rVV10+SOC single point with band energies (28 atoms, 9 k-points, bands at 12 k-points): 2.6 min on 16 vCPUs (Intel Xeon).", "Together these used 7.0 vCPU-hours."]}}